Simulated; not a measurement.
{"film": "amorphous InGaZnO₄ (cooled at 270 K/ps)", "defect": "two H in an oxygen vacancy", "method": "Plane-wave PAW DFT in VASP 6.6.1, with the potentials In_d, Ga_d_GW, Zn, O and H, at 450 eV, in a periodic amorphous cell of about 72 metal atoms, made self-consistent at the one k-point (¼, ¼, ¼). Each run begins with a rough one in PBEsol, which in a charged cell gives a BRMIX warning, as it starts from neutral atoms. Every run is a single point at a structure that r²SCAN relaxed in our DFT code, in a cell that a learned potential had quenched. A defect's structure is a minimum from a search about one site. It needn't be the lowest there, nor its charge the stable one. The cell has one defect for about 100 O, and a uniform background cancels any charge. Its O are matched to the perfect film's by the least movement, which also names any vacant site, and a distance from the defect is from the nearest of that site and its H. r²SCAN and LAK are meta-GGAs, and HSE06 is a screened hybrid. A shift is a core electron's binding energy, as XPS sees it, less its element's mean in the perfect cell. An initial-state shift has no hole, and is that of the depth of r²SCAN's 1s level, for the metals too. A shift with the hole comes from the cost in total energy of taking an electron from one atom's O 1s, In 3d, Ga 2p or Zn 2p shell and out of the cell, while the valence electrons relax, without spin, and the atoms and the other core electrons are held. That cost less the 1s level's depth is set against its mean over eight O, or two atoms of that metal, drawn at random from the perfect cell, and the difference is added to the initial-state shift. A defect's cell is aligned with the perfect one on the levels of the half of the atoms that lie furthest from the defect. The atoms described are any hydroxyl's O, the nearest metal to any H on metal and, where electrons are trapped, the nearby metal or pair of metals whose spheres gain most s electrons in r²SCAN. Beside an H, those must also match the metals that hold the electrons in our DFT code. If that leaves no O or no metal, the most changed one is added, which is that within 4 Å whose 1s level the defect moves most, up or down. In, Ga and Zn count as bonded to O within 2.65, 2.35 and 2.5 Å, and to H within 2.45, 2.2 and 2.25, and H to O within 1.3.", "film's_making": "The film is modelled by 8 cubic, periodic and stoichiometric cells of 168 atoms, with no surface and no hydrogen of their own. A learned potential cooled each from a melt, at 270 K/ps from 1,900 to 700 K, at no pressure. r²SCAN relaxed the cells to zero pressure, though a cube keeps a shear stress of about 1 GPa, and aged them: it put a vacancy (neutral, and +2) or a proton at each O, or a hydride beside each metal atom, relaxed, undid that and relaxed again, and kept any form that was over 0.04 eV lower with no O–O or metal–metal bond. A wider search can still find lower ones. A sputtered or ALD film isn't made so, and its structure may differ.", "known_errors": "An initial-state shift can have the wrong sign beside a defect: in our first 450 or so defects, r²SCAN's hole added 0.4 to 1.0 eV at a hydroxyl, and took 0.3 to 1.0 eV from a metal with trapped electrons, 0.2 ± 0.1 from a hydride's metal and 0.1 ± 0.2 from an O beside a vacancy. Beside a charged defect that was alone, with no free carriers, the shifts would be roughly 0.2 eV higher for each positive charge and lower for each negative one, which can be 100% of them, and that isn't added. The few drawn atoms leave the zero of the shifts with a hole unsure by about 0.04 eV, or 8% of a shift of 0.5 eV. In five defects' cells, a cutoff of 600 eV or four k-points moved r²SCAN's shifts by at most 0.01 eV, or 2% of their mean size. Between gases, such shifts were within about 5% of those of PySCF with all electrons, though each metal had only two or three gases. No larger cell was tried, and no second code has repeated a film.", "lab_check": "Against hydroxyls' measured O 1s shifts in eight crystalline hydroxides and oxyhydroxides, r²SCAN's were 14% (0.16 eV) off on average, mostly too small, which passes our bar of 25%. LAK's and HSE06's were 12% off. In amorphous InGaZnO₄, ZnGa₂O₄ and ZnAl₂O₄, seven separations of O 1s from a metal's line, less the same in that metal's own oxide, were 92% (0.23 eV) off in r²SCAN, which misses that bar, though the sources themselves scatter by 0.1 to 0.3 eV. The shifts of metal–metal bonds in GaSe and InSe had the right sign and were 33% too small, but are too few for a test. No shift at a vacancy or a hydride was checked.", "series": "XPS shifts: pairs of H in oxygen vacancies in amorphous InGaZnO₄ (cooled at 270 K/ps)", "cell": {"name": "cell 3, site 167", "atoms_with_no_defect": "In24 Ga24 Zn24 O96", "side_Å": 13.01, "film's_density_g/cm³": 5.75}, "charge": "+2", "hydrogen_is": "one H on metal and a hydroxyl", "metals_about_the_vacant_site_in_the_perfect_film": "In2Zn2", "atoms_within_4_Å_of_the_defect_or_described_below,_by_their_numbers_in_this_cell,_xyz_in_Å": "the vacant site: -0.06 -0.13 -0.35; H 167: 0.00 0.00 0.00; H 168: -1.30 -1.64 -1.43; O 139: -2.07 -1.10 -1.71; Zn 65: 1.56 0.45 -0.16; Zn 67: -1.14 1.02 0.75; O 136: 0.55 -3.02 -1.66; O 118: -2.64 -3.07 -0.14; Ga 31: -3.38 -1.18 -0.24; In 8: -2.75 -2.23 -3.50; O 112: -1.77 1.82 -1.02; O 155: 0.50 -0.47 -3.19; O 122: 0.35 2.73 0.44; O 150: 2.31 -0.22 1.54; O 148: -2.37 -0.75 1.33; In 20: -1.10 0.89 -2.83; O 77: 2.87 -0.87 -0.88; Zn 69: -0.27 -4.08 -3.05; O 78: -2.46 -4.27 -2.79; O 162: 0.50 2.23 -2.51; O 128: -0.82 -2.84 -4.41; O 85: -2.11 -0.31 -4.29; In 7: -1.66 -2.90 1.63; In 5: 2.03 -1.66 -2.59; O 157: 0.42 -3.18 1.25; Ga 25: -3.06 -4.60 -1.05; O 119: 2.89 1.89 -0.83; Ga 26: -0.17 3.35 -1.26; Ga 41: 1.23 -3.92 -0.23; O 123: -1.57 2.20 2.39; O 154: -4.22 0.44 -0.81; Ga 34: 1.89 0.53 3.10; In 10: -0.04 -0.87 -5.12", "about_this_form": ["The film doesn't go back once this defect is undone, so its changes include a lasting rearrangement."], "atoms": [{"line": "O 1s of atom 139", "is": "a hydroxyl's O", "neighbours_(and_how_many_O_each_metal_has)": "Ga at 1.97 Å (5 O), In at 2.22 Å (6 O), In at 2.48 Å (6 O); H at 0.978 Å", "from_the_defect_Å": 0.98, "in_the_perfect_film": "Ga at 1.87 Å (4 O), In at 2.14 Å (6 O), In at 2.25 Å (6 O), In at 2.33 Å (6 O)", "moved_from_there_Å": 0.4, "initial-state_shift_in_r²SCAN_eV": 0.87, "of_which_the_change_from_the_perfect_film_eV": 0.85, "shift_with_the_hole_eV": {"r²SCAN": 1.52, "LAK": 1.62, "HSE06": 1.53}}, {"line": "Zn 2p of atom 65", "is": "the nearest metal to an H on metal", "neighbours": "O at 1.97, 1.99 and 2.07 Å; H at 1.63 Å; nearest metal Zn at 2.91 Å", "from_the_defect_Å": 1.63, "in_the_perfect_film": "O at 1.87, 1.96, 2.00 and 2.01 Å; nearest metal In at 3.08 Å", "moved_from_there_Å": 0.19, "initial-state_shift_in_r²SCAN_eV": 0.58, "of_which_the_change_from_the_perfect_film_eV": 0.57, "shift_with_the_hole_eV": {"r²SCAN": 0.32, "LAK": 0.3, "HSE06": 0.3}}], "other_atoms_within_4_Å": {"columns": "the atom (and its neighbours), its distance from the defect in Å, its initial-state shift in r²SCAN, and the change in that from the perfect film, in eV", "rows": ["Zn 67 (4 O and 1 H, was 5 O) 1.70 0.89 0.84", "O 136 (InGaZn, was In2GaZn) 2.33 -0.39 -0.28", "O 118 (InGa2, was InGaZn) 2.35 -0.23 0.55", "Ga 31 (5 O, was 4 O) 2.44 -0.05 0.09", "In 8 (6 O) 2.59 0.08 0.23", "O 112 (InGa2Zn) 2.68 0.16 0.07", "O 155 (In3) 2.77 -0.73 -0.13", "O 122 (In2GaZn) 2.79 0.16 0.09", "O 150 (InGaZn) 2.79 -0.29 -0.12", "O 148 (InGaZn2) 2.82 0.48 0.43", "In 20 (6 O) 2.87 0.12 0.37", "O 77 (In3Zn) 3.07 -0.08 -0.25", "Zn 69 (4 O) 3.11 -0.01 -0.07", "O 78 (InGaZn2) 3.18 0.36 0.09", "O 162 (In2Ga) 3.25 -0.88 -0.07", "O 128 (In2Zn2) 3.25 -0.34 0.16", "O 85 (In4) 3.25 -0.46 0.13", "In 7 (5 O, was 6 O) 3.33 0.21 0.58", "In 5 (5 O) 3.43 -0.34 -0.36", "O 157 (InGa2) 3.44 -0.12 0.11", "Ga 25 (4 O) 3.47 -0.16 0.04", "O 119 (In3Zn) 3.55 0.36 -0.28", "Ga 26 (5 O) 3.58 -0.25 0.02", "Ga 41 (4 O) 3.61 -0.22 -0.11", "O 123 (InZn3) 3.61 0.64 0.51", "O 154 (Ga2Zn) 3.63 -0.24 -0.19", "Ga 34 (4 O) 3.67 0.14 -0.13", "In 10 (6 O) 3.98 -0.36 -0.09"]}, "initial-state_shifts_in_r²SCAN_of_the_cell's_94_O_other_than_a_hydroxyl's": {"mean_change_from_the_perfect_film_of_the_16_within_4_Å_eV": 0.05, "greatest_eV": {"here": 0.92, "at_the_same_sites_in_the_perfect_film": 1.0}, "number_over_+0.8_eV": {"here": 3, "at_the_same_sites_in_the_perfect_film": 6}}, "rough_addition_to_the_shifts_beside_the_defect_if_it_were_alone,_with_no_background_or_free_carriers,_as_a_point_charge_in_the_film's_calculated_static_permittivity_eV": 0.42, "mean_seconds_for_one_hole_on_16_vCPUs,_with_the_last_two_starting_from_r²SCAN's_orbitals": {"the start in PBEsol": 267, "r²SCAN": 460, "LAK": 588, "HSE06": 2844}, "run_times": ["r²SCAN ground state, with core levels and field gradients, in VASP, 2 runs (168 to 169 atoms): 612 to 626 s each on 16 vCPUs (AMD EPYC, Intel Xeon).", "single points with a core hole in r²SCAN, then LAK, then HSE06, in VASP, 2 runs (169 atoms): 3,720 to 4,602 s each on 16 vCPUs (AMD EPYC).", "LAK ground state, with core levels and field gradients, in VASP (169 atoms): 778 s on 16 vCPUs (AMD EPYC).", "HSE06 ground state, with core levels and field gradients, in VASP (169 atoms): 2,387 s on 16 vCPUs (AMD EPYC)."]}